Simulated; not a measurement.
{"fragment": "F", "formula": "F", "covered_by": "O*, 6 in the cell, or 5.8 a nm²", "face": "Ir(111)", "about": "Part of a network of reactions for the thermal atomic layer deposition of Ir on itself. The slab was cut from the crystal at rev-vdW-DF2's lattice (a = 3.859 Å), and is 11.1 Å thick, with its lowest 67% of atoms held. In rev-vdW-DF2's tests of this slab with Cl, CO and an adatom, a finer k-mesh than the energies' moved an energy of adsorption by up to 0.02 eV (1.0%), a wider cell (where the site was the same) by 0.05 eV (2.3%), and more held layers by 0.06 eV (2.9%), where the percentages are of those energies' mean size.", "method": "Plane-wave PAW DFT in our DFT code. rev-vdW-DF2 made the structures and vibrations, from starts that learned potentials proposed, and r²SCAN+rVV10, optB88-vdW and RPBE are single points on those structures. optB88-vdW is close kin to rev-vdW-DF2, so their agreement shows little. RPBE has no dispersion, so it binds large fragments too weakly, to the slab and to each other. A star marks what is adsorbed. Energies are electronic, with no zero-point energy unless they say so. PET-MAD ran with D3 dispersion. The slab is Ir96, with its lowest 64 atoms held, in a cell of 1.03 nm² by 27.5 Å, with a dipole correction. Its k-mesh is 2×2 shifted for structures and 3×3 shifted for energies, which are extrapolated from a Gaussian smearing of 0.2 eV. Each energy had a search for lower electronic states. rev-vdW-DF2's also tested for a magnet, and the other methods have spin only where it found one. In a bond or a structure the slab's atoms are marked (s) and the layer's (l), and z is from the slab's highest atom under the layer alone. Atoms count as bonded within 1.22 times the sum of their covalent radii plus 0.1 Å, and hollows of different stacking aren't told apart. Wavenumbers are with the slab held still, so by the reduced mass the stretch of a bond to one of its atoms is too low, by up to about half where that atom is much the lighter. The layer is held still too, so the stretch of a heavy atom's bond to one of its light atoms can be several times too low. The layer's copies are spectators, and whatever the equation names is added to them. Every structure has that same count, which stay whole on the slab but are arranged anew, and its energy is taken against the layer alone, as its own search arranged it, which needn't be the lowest way. What is added can squeeze the spectators into the rest of a small cell, which can cost more than on a wide face at this coverage. Only a metal atom that is added, bare or in a complex, may bond to spectators, and not if one of its ligands is their like. Any other bond to one counts as another species, and so as another step. Whether such a layer would form, or last at a process's temperature, isn't tested here.", "the_layer_alone_in_rev-vdW-DF2": {"copies_by_their_bonds": {"O to 3 Ir": 6}}, "known_errors": ["Against 9 binding energies of H, O and small molecules on Ru, Rh and Ir, derived from measurements, the mean absolute error was 0.33 eV (29% of the mean size) in rev-vdW-DF2, 0.49 (43%) in r²SCAN+rVV10, 0.33 (29%) in optB88-vdW and 0.29 (25%) in RPBE. In rev-vdW-DF2, all of them were too strong. RPBE's error is mostly that of NH₃ and two alkanes, which it binds too weakly or not at all. In rev-vdW-DF2, 7 differences between them of over 0.2 eV (0.61 on average) were 25% off, and 100% had the right sign. So rev-vdW-DF2 missed our pass mark (0.2 eV and 25%, with differences under 50% off and 85% right in sign). Trends between faces are barely tested. No measured case had a halogen, a precursor or a large ligand, or was on Mo or a compound.", "That check is of clean faces. Among spectators only two values were checked, water's binding among O on Ru and CO's barrier to burning among O on Rh (with 0.44 of a layer, against the measured 0.5), and the mean absolute error was 0.18 eV (20% of the mean size) in rev-vdW-DF2, 0.33 (37%) in r²SCAN+rVV10, 0.18 (21%) in optB88-vdW and 0.27 (30%) in RPBE. These are too few for a pass.", "A lower arrangement may exist. A fragment that is no step's reactant has seldom had such a start.", "Of 161 random states and tops on covered faces, a search twice as long from another seed found one lower by over 0.1 eV for 29 (18%), by 1.12 eV at most, and only a higher one for 25. It found one for 1 of the 2 that had none.", "In 14 random cases with no spin in the narrower cells, VASP's r²SCAN+rVV10 gave the saddles' heights over their two ends within 0.008 eV of this program's on average (1.0% of their mean size), and 0.04 eV at worst."], "search": "The learned potential PET-MAD relaxed 72 starts, and then 32 changes to the lowest. Another learned potential relaxed the lowest again. DFT relaxed 4 of the proposed structures.", "reaction": "F(g) → F*", "its_energy_eV": {"covered": {"rev-vdW-DF2": -3.71, "r²SCAN+rVV10": -3.6, "optB88-vdW": -3.68, "RPBE": -3.2, "range": "0.51 eV, 14% of their mean size (0.11 eV without RPBE)", "signs": "agree"}, "clean": {"rev-vdW-DF2": -3.64, "r²SCAN+rVV10": -3.52, "optB88-vdW": -3.62, "RPBE": -3.18}}, "rise_from_the_clean_face_eV": {"rev-vdW-DF2": -0.07, "r²SCAN+rVV10": -0.08, "optB88-vdW": -0.06, "RPBE": -0.02, "range": "0.06 eV, of values near zero (0.02 eV without RPBE)", "signs": "too near zero to tell"}, "in_rev-vdW-DF2": {"bonded": "F to 1 Ir", "bonded_on_the_clean_face": "F to 1 Ir", "bonds_to_the_slab_Å": {"F1–Ir(s)": [1.95]}, "bader_charge_e": -0.55, "work_function_eV": {"the_layer_alone": 6.13, "with_it": 6.48}, "wavenumbers_cm-1": "135 137 508", "to_the_nearest_spectators_Å": ["F1–O(l) 3.12", "F1–O(l) 3.13", "F1–O(l) 3.29"], "structure_Å": "F1 0.00 0.00 1.87; Ir(s) 0.03 0.02 -0.09; O(l) 0.00 -3.05 1.21; O(l) -2.65 1.54 1.21; O(l) 2.79 1.61 1.20"}, "run_times": ["a search for a fragment's layers with the learned potential PET-MAD (114 atoms): 1,346 s on 16 vCPUs (AMD EPYC).", "anneals by molecular dynamics, and relaxations with a learned potential, and not DFT (102 atoms): 136 s on one shared H100.", "relaxations with a learned potential, and not DFT, 2 runs (102 to 103 atoms): 1 s each on one shared H100.", "rev-vdW-DF2 relaxation of a slab in our DFT code, 8 runs (102 to 103 atoms): 71 to 380 s each on 16 vCPUs (AMD EPYC, Intel Xeon).", "rev-vdW-DF2 single point on a slab in our DFT code, with a search for lower electronic states, 3 runs (102 to 103 atoms): 43 to 482 s each on 16 vCPUs (AMD EPYC).", "a search for a fragment's poses with the learned potential PET-MAD (97 atoms): 52 s on 16 vCPUs (AMD EPYC).", "a search for a fragment's poses among spectators with the learned potential PET-MAD (103 atoms): 222 s on 16 vCPUs (AMD EPYC).", "r²SCAN+rVV10 single point on a slab in our DFT code, with a search for lower electronic states, 2 runs (102 to 103 atoms): 228 to 680 s each on 16 vCPUs (AMD EPYC, Intel Xeon).", "optB88-vdW single point on a slab in our DFT code, with a search for lower electronic states, 2 runs (102 to 103 atoms): 60 to 101 s each on 16 vCPUs (AMD EPYC).", "RPBE single point on a slab in our DFT code, with a search for lower electronic states, 2 runs (102 to 103 atoms): 61 to 129 s each on 16 vCPUs (AMD EPYC, Intel Xeon).", "rev-vdW-DF2 force constants of an adsorbate by finite differences in our DFT code (103 atoms): 304 s on 16 vCPUs (Intel Xeon)."]}